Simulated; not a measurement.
{"material": "ScIr", "space_group": "Pm-3m (221)", "method": "Plane-wave PAW DFT in our DFT code, on a perfect, fully ordered crystal, which may really be disordered, or stable only at another pressure or temperature. The main method, r²SCAN, relaxed it at 0 K within its space group, and searched its primitive cell for a lower electronic or magnetic state. Its Fermi surface is in r²SCAN, PBEsol, LAK (the meta-GGA of Lebeda, Aschebrock and Kümmel), HSE06 and r²SCAN with spin–orbit coupling, all from that structure and any moments, with no further search. Spin–orbit coupling is left out unless it's named. The interpolated bands were cut into sheets at a row of energies, for a thermal mean at 295 K, and Chambers's formula was summed over the electrons' semiclassical orbits on them, without magnetic breakdown. Except in any section on phonons, the scattering isn't calculated. Every state is assumed to have either the same mean free path λ or the same relaxation time, whose size then cancels from the weak-field Hall coefficient. In r²SCAN with spin–orbit coupling the sheets are the program's coarser ones, since the run with the usual ones failed. The Hall tensors for assumed scattering in r²SCAN with spin–orbit coupling, at 295 K, and any bands' parts of them, come instead from further runs, in which our own code summed the weak-field limit of Chambers's formula over the sheets' triangles, with no orbits. Those sheets were cut at the usual accuracy.", "definitions": "The Hall tensor R is that of E = (R B) × J, and is negative for electrons. Its mean is a third of its trace. The Hall density is 1/|eR|, from that mean, and counts the carriers only for a single round pocket. ρλ is the resistivity times an equal path, and its mean is that of the mean conductivity. The Hall mobility is the size of the mean R over the mean resistivity, so in an anisotropic metal it mixes directions. It's left out where the anisotropy is extreme, or puts it above the mobility for every choice of axes. The ballistic conductance is per area of the named plane. x lies along a, y in the plane of a and b, and z at right angles to both.", "tests": "Our tests, as shares of a Hall tensor's largest component (or of 0.5e-10 m³/C, if that is more), for assumed scattering: in the main method, finer meshes and sheets moved about 4,000 metals' tensors at 0 K by a median 0.3%, about one in 100 by over 10%, and the worst by 56%. Our own sum over the triangles stands in for the orbits where the usual sheets failed, where ρλ differs over tenfold between directions, or where the tensors at 0 and 295 K lie very far apart. In PBEsol, VASP with BoltzTraP2 repeated 131 cells of up to 8 atoms within a median 2.5% for equal paths and 5% for equal times, though a tenth were over about 20% off, and the worst 73%. The finer settings moved the mean transverse magnetoresistance at 100 T nm by a median 0.3% of itself and up to 20%, where it's over 0.001%. HSE06's k-mesh is twice as coarse as the others', and neither it nor the phonons' meshes were tested.", "lab_check": "Our Hall coefficients missed their lab check, which was fixed beforehand for equal paths. In 15 nonmagnetic compounds at room temperature, two of them silicides and none an aluminide, the main method's differed from the measured ones by a median 59%, with one sign wrong, and 5 of 14 elements' signs were wrong too. For equal times the compounds' differed by 57%, with no sign wrong. With the phonons' own scattering they differed by 39%, with no sign wrong, in the 14 that gave a value. Most of the measurements are of films or were read off figures, and three doubtful ones were left out. Other studies of three of our worst misses, which we looked for only afterwards, differ from those used by up to tenfold and lie nearer to ours, so these figures may overstate our errors up to twofold.", "series": ["The Ir–Sc system: Hall coefficients", "Crystals in Pm-3m with 1 Ir and 1 X in the primitive cell: Hall coefficients", "Crystals in Pm-3m with 1 Sc and 1 X in the primitive cell: Hall coefficients"], "doubts": ["Some of these results are doubtful; see the notes after them."], "with_the_phonons'_scattering": {"method": "The linearised Boltzmann equation was solved at 295 K, at each functional's own 0 K lattice and without spin–orbit coupling, with harmonic phonons and their couplings from density-functional perturbation theory. It leaves out thermal expansion, anharmonicity, defects and all other scattering. The mean free path is ρλ over the resistivity, averaged over three axes.", "doubts": ["Some of these results are doubtful; see the notes after them."], "by_method": {"r²SCAN": {"Hall_coefficient_1e-10_m3_C": 0.731, "resistivity_uohm_cm": 3.17, "mean_free_path_nm": 93.6, "Hall_mobility_cm2_V_s": 23.0, "cell_lengths_A": [3.212, 3.212, 3.212]}, "PBEsol": {"Hall_coefficient_1e-10_m3_C": 2.64, "resistivity_uohm_cm": 3.16, "mean_free_path_nm": 79.6, "Hall_mobility_cm2_V_s": 84.0, "cell_lengths_A": [3.189, 3.189, 3.189]}, "RPBE": {"Hall_coefficient_1e-10_m3_C": 2.31, "resistivity_uohm_cm": 3.39, "mean_free_path_nm": 76.6, "Hall_mobility_cm2_V_s": 68.0, "cell_lengths_A": [3.252, 3.252, 3.252]}}, "the_resistivity's_lab_check": "This method missed its lab check. At room temperature the main method differed from the measured phonon-limited resistivities of 10 compounds by a factor of 1.6 on average (7 too low). Studies of one compound can differ by 70%. It differed from 16 less certain values, most of which include defects' resistance, by a factor of 1.9 on average (15 too low).", "notes_on_the_results": {"doubts": ["In r²SCAN the program puts the Hall tensor's numerical error at over 5%.", "In r²SCAN, PBEsol and RPBE the resistivity hadn't converged with the scattering's mesh."]}}, "Hall_coefficient_at_295_K_for_assumed_scattering_1e-10_m3_C": {"r²SCAN": {"equal_mean_free_paths": 1.67, "equal_relaxation_times": 7.53}, "PBEsol": {"equal_mean_free_paths": 2.14, "equal_relaxation_times": 8.13}, "LAK": {"equal_mean_free_paths": -1.08, "equal_relaxation_times": 5.94}, "HSE06": {"equal_mean_free_paths": -3.69, "equal_relaxation_times": 1.01}, "r²SCAN with spin–orbit coupling": {"equal_mean_free_paths": 6.34, "equal_relaxation_times": 16.4}}, "its_mean_for_equal_paths": {"sign": "The methods disagree on its sign.", "range_across_methods_1e-10_m3_C": 10.0, "as_percent_of_their_mean_size": 340.0, "equal_times_give_the_opposite_sign_in": ["LAK", "HSE06"]}, "from_that_mean": {"r²SCAN": {"sign": "as of holes", "Hall_density_1e22_per_cm3": 3.74, "Hall_density_per_atom": 0.62, "Hall_mobility_for_each_nm_of_path_cm2_V_s": 0.561}, "PBEsol": {"sign": "as of holes", "Hall_density_1e22_per_cm3": 2.92, "Hall_density_per_atom": 0.483, "Hall_mobility_for_each_nm_of_path_cm2_V_s": 0.84}, "r²SCAN with spin–orbit coupling": {"sign": "as of holes", "Hall_density_1e22_per_cm3": 0.984, "Hall_density_per_atom": 0.163, "Hall_mobility_for_each_nm_of_path_cm2_V_s": 1.64}}, "by_band_in_r²SCAN_for_equal_paths": {"about": "The bands near the Fermi level, upwards in energy, but for those with next to no part. Two that a screw axis sticks together on a face of the zone count as one.", "bands": [{"percent_of_the_conductivity": 58.4, "part_of_the_mean_Hall_coefficient_1e-10_m3_C": 10.0}, {"percent_of_the_conductivity": 38.9, "part_of_the_mean_Hall_coefficient_1e-10_m3_C": -7.17}, {"percent_of_the_conductivity": 2.7, "part_of_the_mean_Hall_coefficient_1e-10_m3_C": -1.2}]}, "magnetoresistance": {"about": "The rise of the resistivity in a field, in % and to no finer than 0.001, for equal paths. It depends only on the field times the path. A mean is over fields and currents along x, y and z. These values have no lab check.", "transverse_mean": {"r²SCAN": {"100 T nm": 4.8, "1000 T nm": 110.0}, "PBEsol": {"100 T nm": 4.8, "1000 T nm": 100.0}, "LAK": {"100 T nm": 5.3, "1000 T nm": 120.0}, "HSE06": {"100 T nm": 4.7, "1000 T nm": 120.0}, "r²SCAN with spin–orbit coupling": {"100 T nm": 4.7, "1000 T nm": 130.0}}, "longitudinal_mean": {"r²SCAN": {"100 T nm": 0.39, "1000 T nm": 2.6}, "PBEsol": {"100 T nm": 0.38, "1000 T nm": 2.5}, "LAK": {"100 T nm": 0.41, "1000 T nm": 2.7}, "HSE06": {"100 T nm": 0.39, "1000 T nm": 2.9}, "r²SCAN with spin–orbit coupling": {"100 T nm": 0.78, "1000 T nm": 7.1}}}, "Fermi_surface": {"r²SCAN": {"rho_lambda_1e-16_ohm_m2": 29.7, "mean_speed_1e5_m_s": 7.68, "ballistic_conductance_1e15_S_m2": {"(001)": 0.236, "(110)": 0.256, "(111)": 0.26}}, "PBEsol": {"rho_lambda_1e-16_ohm_m2": 25.5, "mean_speed_1e5_m_s": 7.11, "ballistic_conductance_1e15_S_m2": {"(001)": 0.273, "(110)": 0.299, "(111)": 0.307}}, "LAK": {"rho_lambda_1e-16_ohm_m2": 37.7, "mean_speed_1e5_m_s": 7.68, "ballistic_conductance_1e15_S_m2": {"(001)": 0.186, "(110)": 0.202, "(111)": 0.203}}, "HSE06": {"rho_lambda_1e-16_ohm_m2": 42.2, "mean_speed_1e5_m_s": 7.96, "ballistic_conductance_1e15_S_m2": {"(001)": 0.17, "(110)": 0.181, "(111)": 0.178}}, "r²SCAN with spin–orbit coupling": {"rho_lambda_1e-16_ohm_m2": 38.7, "mean_speed_1e5_m_s": 6.31, "ballistic_conductance_1e15_S_m2": {"(001)": 0.18, "(110)": 0.196, "(111)": 0.199}}}, "at_0_K": {"Hall_coefficient_1e-10_m3_C": {"r²SCAN": {"equal_mean_free_paths": 1.81, "equal_relaxation_times": 7.62}, "HSE06": {"equal_mean_free_paths": -3.77, "equal_relaxation_times": 0.519}}, "largest_change_of_a_component_with_finer_meshes_and_sheets_in_r²SCAN": {"equal_mean_free_paths": {"1e-10_m3_C": 0.007, "percent_of_the_largest_component": 0.4}, "equal_relaxation_times": {"1e-10_m3_C": 0.019, "percent_of_the_largest_component": 0.2}}}, "second_code": {"method": "VASP 6.6.1's PBEsol bands on the same structure, interpolated by BoltzTraP2 and summed at 295 K by our own code. That interpolation converges slowly where bands cross, so its values on a coarser mesh are given too.", "Hall_coefficient_1e-10_m3_C_from_4495_distinct_k_points": {"equal_mean_free_paths": 1.86, "equal_relaxation_times": 7.67}, "Hall_coefficient_1e-10_m3_C_from_2024_distinct_k_points": {"equal_mean_free_paths": 2.16, "equal_relaxation_times": 6.42}, "largest_difference_from_dft's_PBEsol_as_percent_of_its_largest_component": {"equal_mean_free_paths": 13.0, "equal_relaxation_times": 5.6}}, "copper_calculated_likewise": {"Hall_coefficient_at_295_K_1e-10_m3_C": {"with_the_phonons'_scattering": {"r²SCAN": -0.399, "PBEsol": -0.389, "RPBE": -0.477}, "equal_mean_free_paths": {"r²SCAN": -0.357, "PBEsol": -0.358, "LAK": -0.35, "HSE06": -0.375}, "equal_relaxation_times": {"r²SCAN": -0.452, "PBEsol": -0.453, "LAK": -0.444, "HSE06": -0.472}}, "transverse_magnetoresistance_at_100_T_nm_percent": {"r²SCAN": 0.027, "PBEsol": 0.027, "LAK": 0.027, "HSE06": 0.028}}, "structure_in_r²SCAN": {"conventional_cell": {"lengths_A": [3.212, 3.212, 3.212], "angles_deg": [90.0, 90.0, 90.0]}, "primitive_vectors_A": [[3.212, 0.0, 0.0], [0.0, 3.212, 0.0], [0.0, 0.0, 3.212]], "fractional_sites": [["Sc", 0.0, 0.0, 0.0], ["Ir", 0.5, 0.5, 0.5]]}, "notes_on_the_results": {"doubts": ["In r²SCAN its bands' parts of the mean Hall coefficient for equal paths nearly cancel, so unequal scattering could change even its sign."]}, "run_times": ["r²SCAN relaxation of the crystal, with a search for lower electronic states, in our DFT code (2 atoms): 63 s on 32 vCPUs (Intel Xeon).", "r²SCAN Fermi sheets at 295 K, with their orbits in a magnetic field, in our DFT code (2 atoms): 129 s on 16 vCPUs (AMD EPYC).", "r²SCAN Fermi sheets at 0 K, with their orbits in a magnetic field, in our DFT code, 2 runs (2 atoms): 13 to 15 s each on 16 vCPUs (AMD EPYC, AMD EPYC 9755).", "PBEsol Fermi sheets at 295 K, with their orbits in a magnetic field, in our DFT code (2 atoms): 134 s on 16 vCPUs (AMD EPYC).", "LAK Fermi sheets at 295 K, with their orbits in a magnetic field, in our DFT code (2 atoms): 171 s on 16 vCPUs (Intel Xeon).", "HSE06 Fermi sheets at 295 K, with their orbits in a magnetic field, in our DFT code (2 atoms): 42 s on 16 vCPUs (AMD EPYC).", "HSE06 Fermi sheets at 0 K, with their orbits in a magnetic field, in our DFT code (2 atoms): 13 s on 16 vCPUs (Intel Xeon).", "r²SCAN with spin–orbit coupling Fermi sheets at 295 K, with their orbits in a magnetic field, in our DFT code, in which at least one calculation stopped for want of memory: 68 s on 16 vCPUs (Intel Xeon).", "r²SCAN with spin–orbit coupling Fermi sheets at 295 K, with their orbits in a magnetic field, in our DFT code (2 atoms): 32 s on 16 vCPUs (Intel Xeon).", "r²SCAN phonons and their Hall coefficient, in our DFT code (2 atoms): 1,630 s on 32 vCPUs (Intel Xeon).", "PBEsol relaxation of the crystal, with a search for lower electronic states, in our DFT code (2 atoms): 12 s on 32 vCPUs (AMD EPYC).", "PBEsol phonons and their Hall coefficient, in our DFT code (2 atoms): 1,251 s on 32 vCPUs (Intel Xeon).", "RPBE relaxation of the crystal, with a search for lower electronic states, in our DFT code (2 atoms): 29 s on 32 vCPUs (AMD EPYC 9755).", "RPBE phonons and their Hall coefficient, in our DFT code (2 atoms): 722 s on 32 vCPUs (Intel Xeon).", "r²SCAN with spin–orbit coupling Fermi sheets at 295 K, for the sum over their triangles, in our DFT code (2 atoms): 392 s on 16 vCPUs (Intel Xeon)."]}